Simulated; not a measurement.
{"formula": "Rb3Ba2NpO6", "space_group": "C2/m", "property": "refractive index and optical absorption", "method": {"name": "r²SCAN by independent particles, moved to HSE06's gap, without excitons, local fields, phonons or spin–orbit coupling", "program": "dft", "known_error": "We have no test on magnets, and in our tests on 54 other crystals with direct gaps over 1.2 eV, it missed the refractive index measured below the gap by 3% on average."}, "notes": ["Spin–orbit coupling, which is left out, splits a partly filled f shell, and may change the gap and this spectrum markedly.", "The onsets share the error of HSE06's gap. We have no test on such magnets, and in our tests on four magnetic dioxides of actinides HSE06 missed the measured gap by 0.3 eV on average.", "Coordinates of k are in the reciprocal axes of the conventional cell.", "The remaining notes are on the crystal's structure and ground state.", "A partly filled 5f shell has several states in r²SCAN, and a calculation can end in one that is up to 0.1 eV per atom above the lowest, with another gap and another ranking of the magnetic orders.", "The ground state's moments on neptunium are the spins alone, without the orbital moments that spin–orbit coupling brings. The real moments on neptunium, and their order, may be quite different, or they may vanish.", "r²SCAN puts the filled 5f levels of neptunium too high and the empty ones too low, so the real gap may be much wider than r²SCAN's, as it was by 1.5 to 2 eV in our tests of three dioxides.", "With spin–orbit coupling a gap in r²SCAN is usually too narrow, so it needn't be nearer the real one than the gap without.", "r²SCAN can choose the wrong magnetic order, or give one to a crystal that really has none."], "caution": "Some of these results are doubtful; see the notes after them.", "values": {"refractive_index_at_long_wavelengths": 1.82, "electronic_permittivity": 3.3, "refractive_index_at_589_nm": 1.85, "refractive_index_at_589_nm_by_polarisation": {"perpendicular to the ab plane": 1.82, "along a": 1.86, "along b": 1.88}, "birefringence_at_long_wavelengths": 0.054, "birefringence_at_589_nm": 0.061, "abbe_number": 30, "onset_of_direct_absorption_at_1_per_μm_eV": 3.04, "onset_above_band_gap_eV": 0.12, "onset_of_direct_absorption_at_10_per_μm_eV": 5.28, "direct_absorption_at_589_nm_per_μm": 0, "efficiency_of_an_ideal_solar_cell_0.5_μm_thick_by_direct_absorption_percent": 2.5}, "structure": {"cell": {"a": 6.622, "b": 11.417, "c": 6.816, "beta": 108.64}, "sites": [["Rb", "2a", 0, 0, 0], ["Rb", "4g", 0, 0.3369, 0], ["Ba", "4h", 0, 0.1662, 0.5], ["Np", "2d", 0, 0.5, 0.5], ["O", "4i", 0.2837, 0, 0.6867], ["O", "8j", 0.2002, 0.3636, 0.6859]], "relaxed_in": "r²SCAN", "starting_structure": "a calculated one from the Alexandria database"}, "ground_state": {"method": "r²SCAN", "program": "dft", "energy_above_hull_meV_per_atom": 0, "magnetic_order": "ferromagnetic", "kind_of_order_is_decided_in_this_method": false}, "notes_on_the_results": {"notes": ["Every transition is moved up by 1.82 eV, which makes the least direct gap 3.02 eV, as in HSE06. The band gap in HSE06 is 2.92 eV, and without phonons nothing is absorbed between the two.", "The transition across r²SCAN's least direct gap, at the zone-boundary point k = (0, 0, 0.5), is forbidden or nearly so: its Kane energy 2|p|²/m is under 0.01 eV. No transition at that point up to 3.0 eV higher has a mean Kane energy of 1 eV.", "Some polarisation reaches 1 per μm at 3.02 eV, and at 3.15 eV all of them do, a spread of 0.12 eV. The first polarisation lies along b and the last at 51° from a, 90° apart.", "Up to 10 eV, the mean ε₂, smoothed by 0.1 eV, has a peak of 3.6 at 7.3 eV.", "Sunlight (AM1.5G) offers 2.3 mA/cm² above the band gap of 2.92 eV, of which a film 500 nm thick on a mirror, with no reflection at its front, absorbs 1.0 by direct transitions. With only the radiative loss of a perfect absorber with that gap, a film's efficiency would be 2.5%. That is as uncertain as the absorption near the edge.", "The shift exceeds the gap that it corrects, so the strength of the absorption near the edge is uncertain. Where that absorption is strong, the index is uncertain too, even at long wavelengths. In a magnet one shift for all transitions is crude, and those within an ion's own shell, which colour many such crystals, are missing. With Np, spin–orbit coupling could lower the edge by anything from almost nothing to about 1.2 eV, and no value from this spectrum is corrected for that. If p, d or f levels of Np form a band edge, spin–orbit coupling mixes them, which can brighten a weak or forbidden transition, though not one that parity forbids, and can shrink the spread between polarisations. r²SCAN misplaces the f levels of Np, so the transitions from or to them are unreliable.", "The remaining notes are on the crystal's structure and ground state.", "The magnetic order is undecided, since the lowest states are too close to rank with confidence."]}, "run_times": {"this_property": ["HSE06 single point with band energies, 2 runs (12 atoms, 30 k-points, bands at 8 k-points, spin-polarised): 2.9 to 18 min each on 16 vCPUs.", "PBEsol+U single point, 2 runs (12 atoms, 18 k-points, spin-polarised): 19 to 24 s each on 4 vCPUs (Intel Xeon).", "PBEsol+U search for the lowest filling of the orbitals (12 atoms, 18 k-points, spin-polarised, light settings): 84 s on 4 vCPUs (Intel Xeon).", "r²SCAN single point with independent-particle optics, 2 runs (12 atoms, 192 k-points, spin-polarised): 37 s (1 k-point for the optics, 40 empty bands) and 9.4 min (70 empty bands, k·p interpolation between the k-points) on 16 vCPUs (Intel Xeon).", "Together these used 8.4 vCPU-hours."]}}